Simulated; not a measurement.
{"formula": "Cs2CrVS4", "space_group": "Fddd", "property": "magnetic ground state among collinear orders", "method": {"name": "r²SCAN+rVV10", "program": "dft", "known_error": "On insulators without a U in our tests, it told rightly whether a magnet has a net moment or is an antiferromagnet in 124 of 135, missed measured ordered moments by 0.4 μB on average, and gave an order to 9 of 22 that really have none. Its competing phases and elements may have used any of our builds. Put on one zero, their energies agreed within 0.13 meV per atom in nine of ten, but about one magnetic run in fifty ended in another state."}, "notes": ["The moments are spins alone, and a site's is that within a sphere whose radius is about 0.4 of its atom's shortest bond."], "caution": "Some of these results are doubtful; see the notes after them.", "values": {"magnetic_order": "ferromagnetic", "kind_of_order_is_decided_in_this_method": false, "net_moment_μB_per_formula_unit": 5.0, "magnetisation_T": 0.25, "site_moments_μB": {"Cr": 3.14, "V": 1.0, "S": -0.04}, "list_of_orders": [{"order": "parallel spins", "energy_meV_per_magnetic_atom": 0}, {"order": "spins opposed in none of the Cr–V pairs at 2.84 Å, half at 6.89 Å and 1/4 of the Cr–Cr pairs at 7.11 Å", "energy_meV_per_magnetic_atom": 0.1}, {"order": "spins opposed in none of the Cr–V pairs at 2.84 Å, all at 6.89 Å and half of the Cr–Cr pairs at 7.11 Å", "energy_meV_per_magnetic_atom": 0.2}, {"order": "spins opposed in all of the Cr–V pairs at 2.84 Å, all at 6.89 Å and all of the Cr–Cr pairs at 7.11 Å (0.3 μB on V)", "energy_meV_per_magnetic_atom": 61}, {"order": "Cr opposed to V (spins opposed in all of the Cr–V pairs at 2.84 Å, all at 6.89 Å and none of the Cr–Cr pairs at 7.11 Å) (0.3 μB on V)", "energy_meV_per_magnetic_atom": 64}]}, "structure": {"origin_choice": 2, "cell": {"a": 5.682, "b": 13.78, "c": 24.211}, "sites": [["Cs", "16g", 0.125, 0.125, 0.3008], ["Cr", "8a", 0.125, 0.125, 0.125], ["V", "8b", 0.125, 0.125, 0.625], ["S", "32h", 0.1429, 0.2825, 0.426]], "relaxed_in": "r²SCAN+rVV10", "starting_structure": "a calculated one from the Alexandria database"}, "ground_state": {"method": "r²SCAN+rVV10", "program": "dft", "energy_above_hull_meV_per_atom": 75}, "notes_on_the_results": {"notes": ["By their coarse meshes of k-points, the list's energies can be several meV off.", "The magnetic order is undecided, since the lowest states are too close to rank with confidence. One of them has opposed spins and no net moment, and the values are for another.", "This is the lowest state found from 12 collinear starts. The list's distances and energies, per Cr or V atom, are from rougher runs with fewer k-points, on the structure relaxed from parallel spins. With the full k-points, and relaxed only where that promised a gain, the best other state of short period (spins opposed in none of the Cr–V pairs at 2.84 Å, all at 6.89 Å and half of Cr–Cr at 7.11 Å) lies 0.2 meV per Cr or V atom higher. An order that turns over less often, as with two layers up and two down, or unevenly, as with one spin in four, lies closer to parallel spins, at +0.1 meV per Cr or V atom with the full k-points, but isn't counted as the best other state. The gap depends on the order: in r²SCAN+rVV10 and on the same k-points, another state, with opposed spins and no net moment, has a gap that is 0.07 eV wider. The list leaves out further states, from +0.6 up.", "Calculated moments can open a gap as narrow as this crystal's in one that is really a metal, as r²SCAN's do in TaSe₂, though a real gap may also be wider."]}}